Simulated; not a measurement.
{"formula": "K2Na2NpS4", "space_group": "C2/m", "property": "Bader charges", "method": {"name": "r²SCAN+rVV10, with Bader's analysis of the density", "program": "our DFT code", "known_error": "In our tests on over 100 crystals, our DFT code's and VASP's mean charges of an element differed by 0.01 e in the median, and by about 0.3 e at most, in perchlorates, where our DFT code's match a calculation with all the electrons."}, "notes": ["Sites are numbered by element in the order of the structure's list, and are given only where an element's atoms differ by 0.05 e or more.", "A Bader charge is not an oxidation state: in a salt it's usually smaller, and in an alloy it also counts how the atoms share the space.", "Our own script averages the atoms' charges, and gives any maximum of the density on a bond between two like atoms of a non-metal or metalloid to those atoms.", "The values leave out spin–orbit coupling.", "The remaining notes are on the crystal's structure and ground state.", "A partly filled 5f shell has several states in r²SCAN, and a calculation can end in one that is up to 0.1 eV per atom above the lowest, with another gap and another ranking of the magnetic orders.", "The ground state's moments on neptunium are the spins alone, without the orbital moments that spin–orbit coupling brings. The real moments on neptunium, and their order, may be quite different, or they may vanish.", "r²SCAN puts the filled 5f levels of neptunium too high and the empty ones too low, so the real gap may be much wider than r²SCAN's.", "With spin–orbit coupling a gap in r²SCAN+rVV10 is usually too narrow, so it needn't be nearer the real one than the gap without.", "r²SCAN+rVV10 can choose the wrong magnetic order, or give one to a crystal that really has none."], "values": {"mean_charges_e": {"K": 0.81, "Na": 0.83, "Np": 2.07, "S": -1.34}, "charges_of_unlike_sites_e": {"S1": -1.38, "S2": -1.3}, "mean_basin_volumes_Å3": {"K": 21.7, "Na": 10.1, "Np": 19.8, "S": 37.6}}, "structure": {"cell": {"a": 14.66, "b": 4.217, "c": 10.437, "beta": 127.42}, "sites": [["K", "4i", 0.1769, 0, 0.7948], ["Na", "4i", 0.3518, 0, 0.6184], ["Np", "2a", 0, 0, 0], ["S", "4i", 0.2096, 0, 0.2855], ["S", "4i", 0.4333, 0, 0.101]], "relaxed_in": "r²SCAN+rVV10", "starting_structure": "a calculated one from the Alexandria database"}, "ground_state": {"method": "r²SCAN+rVV10", "program": "our DFT code", "energy_above_hull_meV_per_atom": 60, "magnetic_order": "antiferromagnetic"}, "notes_on_the_results": {"notes": ["The basins leave out 9% of the cell, where the density is under 0.001 electrons per bohr³."]}, "run_times": {"this_property": ["Our DFT code, r²SCAN+rVV10 single point with Bader charges (18 atoms, 96 k-points, spin-polarised): 5.1 min on 16 vCPUs (Intel Xeon)."]}}